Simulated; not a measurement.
{"formula": "SmCuIn", "space_group": "P-62m", "property": "plasma frequency and Fermi velocity", "method": {"name": "r²SCAN", "program": "Our DFT code and BoltzTraP2 26.3.1", "known_error": "In our tests on 28 metals, its plasma frequencies missed the measured ones by 13% in the median and were mostly too high, most of all in the magnets Fe and FeSn, at 1.7 and 2.6 times the measured."}, "notes": ["BoltzTraP2 interpolated the bands from 108 irreducible k-points. The sums over the Fermi surface are at 300 K, without spin–orbit coupling. The plasma frequency is Drude's, unscreened. All electrons are taken to have one mean free path λ, which isn't calculated. Correlations that make electrons heavier are left out.", "The remaining notes are on the crystal's structure and ground state.", "Sm is calculated as trivalent, with its 4f electrons held in the core, so their moment and levels are left out. Its PAW file is pslibrary's, regenerated with an added f projector that was set by agreement with VASP."], "structure": {"cell": {"a": 7.475, "c": 4.044}, "sites": [["Sm", "3f", 0.4136, 0, 0], ["Cu", "1a", 0, 0, 0], ["Cu", "2d", "1/3", "2/3", 0.5], ["In", "3g", 0.7512, 0, 0.5]], "relaxed_in": "r²SCAN", "starting_structure": "a calculated one from the Materials Project"}, "values": {"plasma_frequency_eV": 3.43, "rms_fermi_velocity_1e5_m_per_s": 4.5, "resistivity_times_mean_free_path_1e-16_ohm_m2": 19.5, "lowest_plasma_frequency_eV": 2.5, "highest_plasma_frequency_eV": 4.77, "resistivity_times_mean_free_path_along_best_axis_1e-16_ohm_m2": 10.3, "resistivity_times_mean_free_path_along_worst_axis_1e-16_ohm_m2": 35.2}, "ground_state": {"method": "r²SCAN", "program": "our DFT code", "energy_above_hull_meV_per_atom": 0, "magnetic_order_without_4f_moments": "none"}, "notes_on_the_results": {"notes": ["The plasma frequency is 2.50 eV in the ab plane and 4.77 along c, with a root mean square of 3.43. On their own k-mesh, these sums have 0.48 states per eV and atom at the Fermi level.", "The resistivity times λ is 35.2 × 10⁻¹⁶ Ω m² in the ab plane and 10.3 along c, with a harmonic mean of 19.5."]}, "run_times": {"this_property": ["Our DFT code, r²SCAN single point with band energies, 2 runs (9 atoms, 270 k-points): 27 s (bands at 56 k-points) and 35 s (bands at 108 k-points) on 4 vCPUs (AMD EPYC).", "Our DFT code, r²SCAN single point with band energies (9 atoms, 270 k-points, bands at 320 k-points): 23 s on 16 vCPUs (AMD EPYC).", "BoltzTraP2, band interpolation and Boltzmann transport, 2 runs (9 atoms): 4 s (6 bands, 56 irreducible k-points) and 5 s (7 bands, 108 irreducible k-points) on 4 vCPUs (AMD EPYC).", "Together these used 11 vCPU-minutes."]}}